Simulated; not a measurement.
{"formula": "C3H10Cl2N2", "space_group": "P2_1/c", "property": "orbital make-up of the electronic states", "method": {"name": "r²SCAN+rVV10, with Löwdin's projections of the states", "program": "our DFT code", "known_error": "In our tests on 61 crystals, our DFT code and VASP agreed within 0.05 eV on a centre and 1 point on a share nine times in ten, but another choice of orbitals often changes a share by 10 to 60% of itself, and typically moves a centre by 0.1 eV, or by 0.3 for an early metal's d and 0.7 for a metal's p."}, "notes": ["Our DFT code projects the states on free atoms' orbitals, made orthogonal by Löwdin's method, and our own script averages over energy, so counts and shares are approximate.", "A shell's centre is the mean energy of the middle 80% of its filled states, over all its element's atoms, and its marks are the means around their 10% and 90% points. Its count includes its share of the bonds, so a formally empty shell has one too.", "What a shell has below the lowest energy that is counted, as in the 2s bands of N, O and F, is left out, so its count can be short.", "Energies are from the valence-band top, and states are counted down to −12 eV. A shell may have gaps between its marks, so its centre is a mean and needn't be a level. Weight in a distant band can pull a mark far out, and the centre too.", "The shares of the highest filled and the lowest empty state are means over any states that are degenerate with them. Those within 0.3 eV can differ, since a flatter band nearby can outweigh that state.", "The rest of the states lies in shells that aren't named, such as most elements' outer s, or in no orbital, as between the atoms.", "The remaining notes are on the crystal's structure and ground state.", "In a crystal of molecules, the gap in r²SCAN+rVV10 was typically 35 to 45% narrower than by G₀W₀ in our tests."], "structure": {"cell": {"a": 6.996, "b": 10.44, "c": 10.989, "beta": 128.15}, "sites": [["C", "4e", 0.0853, 0.2414, 0.189], ["C", "4e", 0.1906, 0.0904, 0.3978], ["C", "4e", 0.2839, 0.1788, 0.9524], ["H", "4e", 0.0598, 0.1559, 0.1235], ["H", "4e", 0.0865, 0.7278, 0.8393], ["H", "4e", 0.1054, 0.1563, 0.9194], ["H", "4e", 0.1678, 0.1813, 0.6693], ["H", "4e", 0.2081, 0.0115, 0.3404], ["H", "4e", 0.315, 0.0814, 0.5234], ["H", "4e", 0.3537, 0.0984, 0.9274], ["H", "4e", 0.4123, 0.2062, 0.0735], ["H", "4e", 0.4438, 0.7387, 0.618], ["H", "4e", 0.4726, 0.1091, 0.3319], ["N", "4e", 0.2599, 0.2897, 0.8579], ["N", "4e", 0.5008, 0.1802, 0.4065], ["Cl", "4e", 0.1126, 0.5954, 0.1688], ["Cl", "4e", 0.3488, 0.5677, 0.6849]], "relaxed_in": "r²SCAN+rVV10", "starting_structure": "a measured one from the Crystallography Open Database"}, "values": {"filled_shells": {"C 2p": {"electrons_per_atom": 3.0, "centre_eV": -5.23, "lower_mark_eV": -7.8, "upper_mark_eV": -3.6}, "H 1s": {"electrons_per_atom": 0.6, "centre_eV": -5.47, "lower_mark_eV": -9.0, "upper_mark_eV": -3.5}, "N 2p": {"electrons_per_atom": 3.0, "centre_eV": -5.11, "lower_mark_eV": -8.1, "upper_mark_eV": -0.9}, "Cl 3p": {"electrons_per_atom": 5.4, "centre_eV": -1.36, "lower_mark_eV": -4.9, "upper_mark_eV": -0.1}}, "shares_within_0.3_eV_of_the_valence_band_top_percent": {"Cl 3p": 88, "N 2p": 7, "C 2p": 3, "the rest": 1}, "shares_within_0.3_eV_of_the_conduction_band_bottom_percent": {"C 2p": 31, "Cl 3p": 29, "H 1s": 6, "N 2p": 4, "the rest": 31}, "shares_of_the_highest_filled_state_percent": {"Cl 3p": 82, "N 2p": 13, "C 2p": 3, "the rest": 1}, "shares_of_the_lowest_empty_state_percent": {"Cl 3p": 27, "C 2p": 27, "H 1s": 8, "N 2p": 3, "the rest": 34}}, "ground_state": {"method": "r²SCAN+rVV10", "program": "our DFT code", "energy_above_hull_meV_per_atom": 298, "magnetic_order": "none"}, "run_times": {"this_property": ["Our DFT code, r²SCAN+rVV10 single point with density of states (68 atoms, 36 k-points, 336-point k-mesh for the density of states): 2.3 min on 16 vCPUs (Intel Xeon)."]}}